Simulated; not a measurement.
{"formula": "BiRuO4", "space_group": "Pc", "property": "lattice thermal conductivity", "of": {"temperature_K": 600}, "method": {"name": "the phonons' Boltzmann equation with three-phonon, four-phonon and isotope scattering but none by spins, and wave-like tunnelling between branches, on forces from r²SCAN", "program": "The DFT code, phono3py 4.13 and FourPhonon 1.3, with our own scripts for the force constants", "known_error": "In our test of r²SCAN near 300 K on 7 crystals with such strongly damped phonons, it was typically a factor of 1.4 from the measured value, and mostly too low. None of those was a metal or a magnet, or held hydrogen."}, "notes": ["The crystal is taken as perfectly ordered, and any mixing of its elements on one kind of site, as in a solid solution, would usually lower the conductivity, and greatly if their masses differ widely.", "The conductivity is a mean over directions, for the perfect lattice as it is at 0 K, whether or not that survives to this temperature.", "The force constants were fitted to the forces in 70 randomly displaced supercells, with Born charges found by perturbation theory with PBEsol+U, on the crystal as relaxed in that, with a U of 3.5 eV on Ru.", "The forces are those of the antiferromagnetic state that was calculated, at 0 K. Heat that the spins carry is left out, and so is their scattering of phonons. That scattering would lower the lattice's part, above all where the spins are disordered. In our test at 300 K, MnF₂, MnO and MnTe, and NiO and Fe₂O₃ with a U, came out at 0.7 to 1.4 times their measured conductivities, but Cr₂O₃ at 3.4 times.", "The strongest bonds set the cubic forces' share, which says little of a loosely held atom.", "The carriers' medians are weighted by the heat that each mode carries, and that of the free path needn't be the product of the other two. These medians follow whichever modes still carry the heat, so more scattering can raise them.", "Branches are counted from the lowest at each wavevector.", "The phonons' mesh has 729 wavevectors, and a listed mode's share of the heat is that of all its equivalent wavevectors together. The modes nearest Γ also stand for the longer waves that the mesh misses, so their shares, and those of the lowest frequencies, depend on the mesh.", "Tunnelling between branches is in the conductivity, and is left out of the shares of the heat and of the medians.", "The heat capacity and the diffusivity too are the vibrations' alone.", "Wavevectors q are in the reciprocal axes of the conventional cell.", "The vibrations are calculated without spin–orbit coupling, which can shift them with such heavy atoms.", "The remaining notes are on the crystal's structure and ground state.", "The magnetic orders were compared without spin–orbit coupling, which is strong on Ru, and can change which is lowest.", "r²SCAN can choose the wrong magnetic order, or give one to a crystal that really has none."], "caution": "Some of these results are doubtful; see the notes after them.", "values": {"conductivity_W_per_m_K": 1.6, "conductivity_by_axis_W_per_m_K": {"a": 1.1, "b": 1.4, "c": 2.0}, "principal_conductivities_W_per_m_K": [1.1, 1.4, 2.1], "isotopically_pure_conductivity_W_per_m_K": 1.6, "conductivity_in_100_nm_grains_W_per_m_K": 1.4, "conductivity_by_axis_within_one_100_nm_grain_W_per_m_K": {"a": 1.1, "b": 1.3, "c": 1.9}, "frequency_below_which_heat_is_carried_in_100_nm_grains_cm-1": {"50%": 66, "90%": 333}, "percent_of_heat_by_the_lowest_three_branches_in_100_nm_grains": 52, "lattice_thermal_diffusivity_mm2_per_s": 0.51, "isochoric_heat_capacity_MJ_per_m3_K": 3.08, "heat_carriers": {"median_free_path_nm": 2.5, "median_speed_km_per_s": 2.1, "median_lifetime_ps": 1.6, "percent_of_heat_capacity_that_carries_half_the_heat": 1.5}, "frequency_below_which_heat_is_carried_cm-1": {"50%": 54, "90%": 307}, "percent_of_heat_by_frequency_cm-1": {"0 to 50": 48, "50 to 100": 15, "100 to 150": 12, "150 to 200": 7, "200 to 250": 5, "250 to 300": 3, "300 to 350": 2, "350 to 400": 2, "400 to 450": 1, "over 450": 5}, "percent_of_heat_by_branch": {"1": 17, "2": 21, "3": 20, "4": 4, "5": 3, "6": 3, "7 to 36": 32}, "modes_that_carry_the_most_heat": [{"branch": 3, "at": "q = (0, 0, 1/9)", "equivalent_wavevectors": 2, "frequency_cm-1": 40, "speed_km_per_s": 5.4, "lifetime_ps": 9.9, "percent_of_heat": 4.2}, {"branch": 3, "at": "q = (1/9, 0, 0)", "equivalent_wavevectors": 2, "frequency_cm-1": 34, "speed_km_per_s": 4.9, "lifetime_ps": 11, "percent_of_heat": 3.6}, {"branch": 3, "at": "q = (0, 1/9, 0)", "equivalent_wavevectors": 2, "frequency_cm-1": 38, "speed_km_per_s": 4.7, "lifetime_ps": 9.7, "percent_of_heat": 3.5}, {"branch": 2, "at": "q = (0, 0, 1/9)", "equivalent_wavevectors": 2, "frequency_cm-1": 24, "speed_km_per_s": 3.5, "lifetime_ps": 14, "percent_of_heat": 2.4}, {"branch": 2, "at": "q = (0, 1/9, 1/9)", "equivalent_wavevectors": 4, "frequency_cm-1": 29, "speed_km_per_s": 2.8, "lifetime_ps": 11, "percent_of_heat": 2.2}, {"branch": 2, "at": "q = (0, 1/9, 0)", "equivalent_wavevectors": 2, "frequency_cm-1": 27, "speed_km_per_s": 3.4, "lifetime_ps": 9.9, "percent_of_heat": 1.9}, {"branch": 1, "at": "q = (1/9, 1/9, 0)", "equivalent_wavevectors": 4, "frequency_cm-1": 24, "speed_km_per_s": 2.5, "lifetime_ps": 11, "percent_of_heat": 1.7}, {"branch": 2, "at": "q = (1/9, 0, 0)", "equivalent_wavevectors": 2, "frequency_cm-1": 15, "speed_km_per_s": 2.5, "lifetime_ps": 16, "percent_of_heat": 1.4}], "heat_capacity_weighted_anharmonic_linewidth_percent_of_frequency": 7.0, "cubic_forces_at_classical_thermal_displacements_percent_of_harmonic": 21, "four_phonon_percent_of_heat_carrying_phonons_scattering": 14, "tunnelling_percent_of_conductivity": 40}, "structure": {"cell": {"a": 5.62, "b": 5.041, "c": 5.48, "beta": 102.64}, "sites": [["Bi", "2a", 0, 0.2203, 0], ["Ru", "2a", 0.4459, 0.2597, 0.5354], ["O", "2a", 0.1081, 0.3727, 0.4154], ["O", "2a", 0.3057, 0.0336, 0.7803], ["O", "2a", 0.5471, 0.4771, 0.2892], ["O", "2a", 0.7439, 0.083, 0.6356]], "relaxed_in": "r²SCAN", "starting_structure": "a calculated one from the Alexandria database"}, "ground_state": {"method": "r²SCAN", "program": "dft", "energy_above_hull_meV_per_atom": 67, "magnetic_order": "antiferromagnetic"}, "notes_on_the_results": {"notes": ["The direction of the lowest principal value lies 3° from a.", "The conductivity would be 10% higher without four-phonon scattering, and 1% lower in the relaxation-time approximation.", "Our own correction for the longest sound waves, which phono3py's mesh samples poorly, gives 8% of the conductivity.", "The grains' walls are taken to scatter every phonon. The conductivity in grains includes 0.63 W/(m K) of tunnelling, which was calculated again with the walls' scattering added to the modes' widths. The values by axis within one grain include tunnelling.", "Tunnelling isn't calculated again for the mean values without four-phonon scattering and with one isotope of each element, but is held at 0.63 W/(m K).", "By the fitted force constants, the lowest optical mode at Γ is 65 cm⁻¹, moving the atoms mostly along a, with 93% of its kinetic energy on Bi; and the lowest mode of the waves that double the cell, at q = (1/2, 0, 0), is 23 cm⁻¹, with 69% of its kinetic energy on Bi, 19% on Ru and 12% on O. Under 40 cm⁻¹ the fit can be off by tens of cm⁻¹, and can hide a weak instability. A mode can be low because its atoms are heavy, so these shares needn't show which atom is held most loosely.", "At 600 K its phonons are strongly damped. Heat then also shifts their frequencies, which is left out, and can change the value by a third or more.", "A separate calculation of its harmonic spectrum, by frozen waves, found no imaginary mode at its own wavevectors.", "The remaining notes are on the crystal's structure and ground state.", "The crystal's relaxation began in space group P2_1/c with 12 atoms in the primitive cell, and didn't keep that symmetry.", "The crystal lies 67 meV per atom above another structure of this formula, one from Alexandria in space group P2_1/c.", "The pattern of the opposed spins is in doubt, since the order that was lowest in rougher runs seems to lack a change of structure by which the ground state gained.", "Without a U, the gap in r²SCAN of a compound with moments on an open d shell can be several times too narrow."]}, "run_times": {"this_property": ["Drawing of randomly displaced supercells: 3 s on 4 vCPUs (AMD EPYC).", "r²SCAN single point, 74 runs (spin-polarised): from 18 s (72 atoms, 6 k-points) to 99 s (120 atoms, 12 k-points) on 16 vCPUs, summing to 60 min.", "PBEsol+U single point (24 atoms, 30 k-points, spin-polarised): 16 s on 4 vCPUs (Intel Xeon).", "PBEsol+U single point, 2 runs (24 atoms, spin-polarised): 18 s (144 k-points) and 28 s (192 k-points) on 16 vCPUs (AMD EPYC).", "PBEsol+U relaxation (24 atoms, 75 k-points, spin-polarised, 8 steps): 30 s on 16 vCPUs (AMD EPYC).", "PBEsol+U single point with band energies, 3 runs (24 atoms, 144 k-points, spin-polarised): from 27 s (bands at 27 k-points) to 54 s (bands at 152 k-points) on 16 vCPUs (AMD EPYC), summing to 1.8 min.", "PBEsol+U DFPT permittivity and Born charges with their ground state (24 atoms, 144 k-points, further k-points of its own for the field's response, spin-polarised): 3.2 min on 16 vCPUs (AMD EPYC).", "phono3py and FourPhonon, phonon Boltzmann transport with three-phonon scattering and randomly sampled four-phonon processes, after a fit of force constants to given forces (12 atoms, 729 three-phonon q-points): 7.8 min on 16 vCPUs (AMD EPYC).", "Together these used 20 vCPU-hours."]}}